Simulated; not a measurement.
{"formula": "Al8SbAs7", "space_group": "F-43m", "property": "lattice thermal conductivity", "of": {"temperature_K": 300}, "method": {"name": "the phonons' Boltzmann equation with three-phonon, four-phonon and isotope scattering, and wave-like tunnelling between branches, on forces from r²SCAN", "program": "The DFT code, phono3py 4.13 and FourPhonon 1.3, with our own scripts for the force constants", "known_error": "In our test of r²SCAN near 300 K on 44 crystals that are bonded in three dimensions, it lay typically 13% above single crystals' measured values and 50% above polycrystals', and one in ten was off by a factor of 2."}, "notes": ["The conductivity is the ordered model's. Scattering by disorder is left out, so the disordered alloy's may be several times lower, above all where it mixes unlike masses.", "The conductivity is a mean over directions, for the perfect lattice as it is at 0 K, whether or not that survives to this temperature.", "The force constants were fitted to the forces in 54 randomly displaced supercells, with Born charges found by perturbation theory with r²SCAN.", "The strongest bonds set the cubic forces' share, which says little of a loosely held atom.", "The carriers' medians are weighted by the heat that each mode carries, and that of the free path needn't be the product of the other two. These medians follow whichever modes still carry the heat, so more scattering can raise them.", "Branches are counted from the lowest at each wavevector.", "The phonons' mesh has 343 wavevectors, and a listed mode's share of the heat is that of all its equivalent wavevectors together. The modes nearest Γ also stand for the longer waves that the mesh misses, so their shares, and those of the lowest frequencies, depend on the mesh.", "Tunnelling between branches is in the conductivity, and is left out of the shares of the heat and of the medians. Tunnelling isn't calculated again for any figure in grains, with one isotope or without four-phonon scattering.", "The grains' walls are taken to scatter every phonon.", "This cell is nearly made up of copies of a smaller one, whose branches it folds together, so tunnelling's share isn't settled. In our test, on structures that a learned potential relaxed and with its forces, practically pure MgO, Si and AlN in cells of 16 to 64 atoms got 11 to 25% less conductivity than in their own cells, and up to 22% of it counted as tunnelling, against under 1%.", "Wavevectors q are in the reciprocal axes of the conventional cell.", "The values leave out spin–orbit coupling.", "The remaining notes are on the crystal's structure and ground state.", "The gap in r²SCAN is typically 20 to 30% too narrow, by our tests.", "With spin–orbit coupling a gap in r²SCAN is usually too narrow, so it needn't be nearer the real one than the gap without."], "structure": {"cell": {"a": 11.485}, "sites": [["Al", "16e", 0.13, 0.13, 0.13], ["Al", "16e", 0.6246, 0.6246, 0.6246], ["Sb", "4a", 0, 0, 0], ["As", "4b", 0.5, 0.5, 0.5], ["As", "24g", 0.5004, 0.25, 0.25]], "relaxed_in": "r²SCAN", "starting_structure": "an ordered model of a disordered alloy, made by putting other elements into a structure from the Materials Project or the Crystallography Open Database and relaxing it with the learned potential PET-OMat"}, "values": {"conductivity_W_per_m_K": 57, "isotopically_pure_conductivity_W_per_m_K": 58, "conductivity_in_100_nm_grains_W_per_m_K": 16, "lattice_thermal_diffusivity_mm2_per_s": 37, "isochoric_heat_capacity_MJ_per_m3_K": 1.55, "heat_carriers": {"median_free_path_nm": 420, "median_speed_km_per_s": 2.9, "median_lifetime_ps": 130, "percent_of_heat_capacity_that_carries_half_the_heat": 1.6}, "frequency_below_which_heat_is_carried_cm-1": {"50%": 61, "90%": 115}, "percent_of_heat_by_frequency_cm-1": {"0 to 40": 14, "40 to 60": 33, "60 to 80": 22, "80 to 100": 12, "100 to 120": 11, "120 to 140": 4, "over 140": 4}, "percent_of_heat_by_branch": {"1": 22, "2": 22, "3": 19, "4": 7, "5": 1, "6": 3, "7 to 48": 26}, "modes_that_carry_the_most_heat": [{"branch": 3, "at": "q = (1/7, 1/7, 1/7)", "equivalent_wavevectors": 8, "frequency_cm-1": 44, "speed_km_per_s": 6.0, "lifetime_ps": 260, "percent_of_heat": 7.6}, {"branch": 3, "at": "q = (2/7, 0, 0)", "equivalent_wavevectors": 6, "frequency_cm-1": 44, "speed_km_per_s": 5.2, "lifetime_ps": 340, "percent_of_heat": 5.2}, {"branch": 1, "at": "q = (3/7, 1/7, 1/7)", "equivalent_wavevectors": 24, "frequency_cm-1": 44, "speed_km_per_s": 3.3, "lifetime_ps": 210, "percent_of_heat": 4.1}, {"branch": 1, "at": "q = (1/7, 1/7, 1/7)", "equivalent_wavevectors": 8, "frequency_cm-1": 22, "speed_km_per_s": 2.9, "lifetime_ps": 560, "percent_of_heat": 3.7}, {"branch": 2, "at": "q = (1/7, 1/7, 1/7)", "equivalent_wavevectors": 8, "frequency_cm-1": 22, "speed_km_per_s": 2.9, "lifetime_ps": 560, "percent_of_heat": 3.7}, {"branch": 3, "at": "q = (2/7, 2/7, 0)", "equivalent_wavevectors": 12, "frequency_cm-1": 67, "speed_km_per_s": 5.0, "lifetime_ps": 150, "percent_of_heat": 3.5}, {"branch": 2, "at": "q = (3/7, 1/7, 1/7)", "equivalent_wavevectors": 24, "frequency_cm-1": 45, "speed_km_per_s": 2.9, "lifetime_ps": 240, "percent_of_heat": 3.5}, {"branch": 4, "at": "q = (3/7, 1/7, 1/7)", "equivalent_wavevectors": 24, "frequency_cm-1": 76, "speed_km_per_s": 4.4, "lifetime_ps": 94, "percent_of_heat": 3.1}], "heat_capacity_weighted_anharmonic_linewidth_percent_of_frequency": 0.29, "cubic_forces_at_classical_thermal_displacements_percent_of_harmonic": 16, "four_phonon_percent_of_heat_carrying_phonons_scattering": 13, "tunnelling_percent_of_conductivity": null}, "ground_state": {"method": "r²SCAN", "program": "dft", "energy_above_hull_meV_per_atom": 20, "magnetic_order": "none"}, "notes_on_the_results": {"notes": ["The conductivity would be 17% higher without four-phonon scattering, and unchanged in the relaxation-time approximation.", "Our own correction for the longest sound waves, which phono3py's mesh samples poorly, gives 13% of the conductivity.", "A separate calculation of its harmonic spectrum, by frozen waves, found no imaginary mode at its own wavevectors."]}, "run_times": {"this_property": ["Drawing of randomly displaced supercells: 1 s on 4 vCPUs (AMD EPYC).", "r²SCAN single point, 6 runs (48 atoms, 4 k-points): 10 to 15 s each on 4 vCPUs (AMD EPYC), summing to 81 s.", "r²SCAN single point, 52 runs: from 8 s (48 atoms, 2×2×2 k-mesh) to 32 s (80 atoms, 12 k-points) on 16 vCPUs (AMD EPYC), summing to 12 min.", "r²SCAN DFPT permittivity and Born charges with their ground state (16 atoms, 4×4×4 k-mesh, 4×4×4 k-mesh for the density and further k-points of its own for the field's response): 18 s on 16 vCPUs (AMD EPYC).", "phono3py and FourPhonon, phonon Boltzmann transport with three-phonon scattering and randomly sampled four-phonon processes, after a fit of force constants to given forces (16 atoms, 343 three-phonon q-points): 43 s on 16 vCPUs (AMD EPYC).", "Together these used 3.5 vCPU-hours."]}}